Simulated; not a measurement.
{"formula": "VSi2", "space_group": "P6_422", "property": "relaxed structure and ground state", "method": {"name": "PBE+D3", "program": "dft", "in_general": "The crystal is relaxed with density functional theory in a plane-wave PAW code, using PBE+D3, with spin. That is PBE, a GGA functional, with the D3(BJ) correction for dispersion forces. DFT starts from a learned potential's guess (PET-MAD or PET-OMat) where that lies near the starting structure, and from the starting structure too where the guess goes far. A few collinear magnetic orders are tried wherever a moment survives, and the relaxation keeps the starting symmetry unless such an order lowers it. All this is at 0 K, for perfectly ordered crystals, without zero-point energy, spin–orbit coupling or a Hubbard U."}, "structure": {"cell": {"a": 4.498, "c": 6.292}, "sites": [["V", "3c", 0.5, 0, 0], ["Si", "6i", 0.1631, 0.3262, 0]], "relaxed_in": "PBE+D3", "starting_structure": "a measured one from the Crystallography Open Database", "before_relaxation": {"space_group": "P6_422", "cell": {"a": 4.573, "c": 6.374}, "sites": [["V", "3c", 0.5, 0, 0], ["Si", "6i", 0.1626, 0.3252, 0]]}}, "values": {"volume_Å3_per_atom": 12.25, "density_g_per_cm3": 4.84, "formation_energy_eV_per_atom": -0.615, "band_gap_eV": 0.0, "magnetic_order": "none"}, "measured": ["Measured at an unlisted temperature: a = 4.573 Å and c = 6.374 Å (Materials Research Society Symposia Proceedings 646 N4.3.1, 2001; COD 1532198). The relaxed volume is 4.5% smaller. In the measured cell, the relaxed fractional coordinates put every atom within 0.01 Å of its measured place."], "notes_on_the_results": {"notes": ["Relaxed VSi₂: space group P6_422, 9 atoms in the primitive cell, 12.25 Å³ per atom, 4.84 g/cm³", "Neighbours: V has 10 Si (4 at 2.47, 4 at 2.58 and 2 at 2.63 Å) and 4 V at 3.08 Å. Si has 5 Si (2 at 2.45, 1 at 2.54 and 2 at 2.63 Å) and 5 V (2 at 2.47, 2 at 2.58 and 1 at 2.63 Å).", "Formation energy: −0.615 eV per atom, from bcc V (space group Im-3m) and Si (space group Fd-3m).", "Magnetism: no moments. No lower state came from starting with parallel or opposed spins.", "Band gap (PBE+D3): none, so it is a metal. The density of states at the Fermi level, averaged over about 0.1 eV, is 0.69 per eV per atom."]}, "run_times": {"this_calculation": ["PBE+D3 single point, 9 runs: from 3 s (9 atoms, 384 k-points, light settings) to 28 s (18 atoms, 192 k-points, spin-polarised, light settings) on 4 vCPUs (AMD EPYC), summing to 1.8 min.", "PBE+D3 single point, 2 runs (18 atoms, 192 k-points, spin-polarised, light settings): 20 to 25 s each on 16 vCPUs (Intel Xeon).", "PBE+D3 relaxation, 2 runs (9 atoms): 16 s (384 k-points, 5 steps) and 81 s (968 k-points, 4 steps) on 4 vCPUs.", "PBE+D3 single point with band energies (9 atoms, 567 k-points, bands at 182 k-points): 42 s on 4 vCPUs (Intel Xeon).", "s-dftd3, D3 dispersion energies at several volumes (9 atoms): 1 s on 4 vCPUs (AMD EPYC).", "Together these used 29 vCPU-minutes."]}}